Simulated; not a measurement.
{"formula": "Zn2FeWO6", "space_group": "P2_1/c", "property": "magnetic ground state among collinear orders", "method": {"name": "r²SCAN+U (U = 2.5 eV on Fe and 3 eV on W)", "program": "dft", "known_error": "On oxides and halides with a U in our tests, it told rightly whether a magnet has a net moment or is an antiferromagnet in 158 of 184, missed measured ordered moments by 0.3 μB on average, and gave an order to 10 of 11 that really have none. Its competing phases and elements may have used any of our builds. Put on one zero, their energies agreed within 0.13 meV per atom in nine of ten, but about one magnetic run in fifty ended in another state."}, "notes": ["The moments are spins alone, and a site's is that within a sphere whose radius is about 0.4 of its atom's shortest bond.", "The values with spin–orbit coupling rest on a further run, with no atom moved and the spins started along c. All the others leave it out.", "In our tests on oxides, the gap in r²SCAN with a U missed measured ones by 0.5 eV on average, and was about as often too wide as too narrow."], "caution": "Some of these results are doubtful; see the notes after them.", "structure": {"cell": {"a": 5.209, "b": 5.183, "c": 9.288, "beta": 122.33}, "sites": [["Zn", "4e", 0.2231, 0.0236, 0.7385], ["Fe", "2a", 0, 0, 0], ["W", "2d", 0.5, 0, 0.5], ["O", "4e", 0.1573, 0.1028, 0.2737], ["O", "4e", 0.2295, 0.6685, 0.0505], ["O", "4e", 0.4419, 0.1913, 0.0884]], "relaxed_in": "r²SCAN+U (U = 2.5 eV on Fe and 3 eV on W)", "starting_structure": "a calculated one from the Alexandria database"}, "values": {"magnetic_order": "antiferromagnetic", "kind_of_order_is_decided_in_this_method": true, "net_moment_μB_per_formula_unit": 0.0, "site_moments_μB": {"Fe": [3.39, -3.39]}, "with_spin_orbit": {"sizes_of_spin_moments_μB": {"Fe": 3.39}}, "without_it_on_the_same_k_points": {"sizes_of_spin_moments_μB": {"Fe": 3.39}}, "list_of_orders": [{"order": "the ground state's order (spins opposed in none of the Fe–Fe pairs at 5.18 Å, all at 5.21 Å and all at 5.32 Å)", "energy_meV_per_magnetic_atom": -5.3}, {"order": "spins opposed in none of the Fe–Fe pairs at 5.18 Å, all at 5.21 Å and none at 5.32 Å", "energy_meV_per_magnetic_atom": -4.1}, {"order": "spins opposed in none of the Fe–Fe pairs at 5.18 Å, all at 5.21 Å and half at 5.32 Å", "energy_meV_per_magnetic_atom": -4.0}, {"order": "spins opposed in all of the Fe–Fe pairs at 5.18 Å, none at 5.21 Å and half at 5.32 Å", "energy_meV_per_magnetic_atom": -2.7}, {"order": "parallel spins", "energy_meV_per_magnetic_atom": 0}]}, "ground_state": {"method": "r²SCAN+U", "program": "dft", "energy_above_hull_meV_per_atom": 85}, "notes_on_the_results": {"notes": ["By their coarse meshes of k-points, the list's energies can be several meV off.", "Another structure of this formula, one from the Materials Project in space group P1, lies 21 meV per atom below the crystal.", "Spins are parallel out to 5.18 Å, and opposed in all of the Fe–Fe pairs at 5.21 Å and in all at 5.32 Å. The spins form alternating (1 0 −2) layers, 4.3 Å apart.", "This is the lowest state found from nine collinear starts. The list's distances and energies, per Fe, are from rougher runs with fewer k-points, on the structure relaxed from parallel spins. With the full k-points, and relaxed only where that promised a gain, this state lies 5.3 meV per Fe below parallel spins. Relaxing this order promised next to no gain, so its structure is the one to which the parallel start relaxed. The list leaves out further states, from −2.3 up.", "The electrons with a U may settle in several states, and this is the lowest that a search found in this cell."]}}